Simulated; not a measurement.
{"material": "amorphous Sb₃₄Ge₁₈Se₂₅Te₂₃", "nominal_atomic_percent": {"Ge": 18.0, "Sb": 34.0, "Se": 25.0, "Te": 23.0}, "how_its_cells_were_made": "A learned potential (a NEP) cooled 6 melts of about 100 atoms (starting temperature 1200 K) at 0.7 to 2.1 K/ps, under 0.3 GPa, and another, PET-MAD, annealed them. VASP, in r²SCAN+rVV10 without spin, then relaxed each glass's atoms and volume at 0 K. The melts were cooled under a load, which was chosen to bring six trial glasses near their measured densities. So fast a quench leaves more disorder than a real glass has, and the composition may really crystallise or unmix.", "cell": "Number 5 of 6. One cell's values scatter about the glass's.", "atoms_in_the_cell": {"Ge": 18, "Sb": 34, "Se": 25, "Te": 23}, "structure": {"method": "A learned potential's quench, last relaxed in r²SCAN+rVV10 by our DFT code.", "cubic_cell_side_angstrom": 14.534, "positions_angstrom": {"Ge": [[8.29, 1.96, 5.5], [1.79, 4.04, 3.21], [11.51, 0.79, 4.31], [10.78, 14.03, 2.32], [12.86, 9.48, 6.49], [10.21, 9.0, 9.55], [6.96, 10.27, 8.14], [6.74, 1.88, 9.27], [10.73, 10.41, 3.85], [10.35, 11.47, 9.75], [4.49, 11.93, 10.73], [8.94, 13.04, 8.28], [0.17, 6.59, 4.72], [1.99, 13.97, 7.93], [7.07, 4.3, 8.91], [12.95, 4.75, 3.94], [2.34, 4.44, 14.2], [8.67, 9.19, 4.91]], "Sb": [[4.3, 2.46, 6.45], [13.6, 6.2, 8.44], [0.88, 9.79, 7.43], [9.12, 3.37, 1.79], [3.03, 9.38, 2.7], [12.54, 13.89, 11.57], [6.7, 7.15, 6.27], [5.55, 2.76, 3.81], [10.92, 2.52, 8.43], [0.42, 2.72, 7.26], [4.25, 12.05, 2.39], [5.86, 6.52, 12.69], [8.06, 5.45, 11.1], [8.04, 3.01, 12.64], [11.7, 6.75, 2.08], [4.53, 12.57, 5.34], [7.06, 7.2, 1.9], [6.64, 13.75, 13.04], [9.51, 0.86, 0.35], [10.6, 9.4, 0.92], [9.87, 11.87, 12.4], [8.2, 11.2, 1.18], [12.16, 10.25, 13.07], [13.82, 13.48, 7.44], [5.33, 1.85, 12.92], [1.61, 7.2, 11.52], [9.04, 7.73, 13.61], [14.16, 3.42, 11.55], [11.33, 7.8, 11.78], [4.78, 0.48, 10.47], [2.63, 9.5, 13.16], [14.48, 11.9, 3.23], [13.3, 1.06, 9.34], [0.16, 0.71, 0.02]], "Se": [[9.33, 12.43, 3.39], [1.8, 11.08, 5.29], [11.1, 8.08, 7.47], [2.92, 11.95, 8.73], [2.86, 0.05, 5.68], [6.95, 9.89, 3.17], [3.48, 2.7, 2.21], [1.54, 7.42, 6.61], [11.84, 11.52, 5.82], [7.03, 12.05, 9.71], [4.04, 8.25, 0.46], [14.11, 8.2, 10.11], [12.76, 3.87, 6.47], [10.85, 3.07, 3.82], [1.55, 6.38, 2.67], [7.11, 0.01, 0.99], [2.48, 1.27, 9.44], [10.15, 0.37, 6.24], [6.66, 0.88, 7.12], [2.15, 4.12, 5.58], [13.15, 8.47, 4.31], [8.17, 11.41, 6.47], [1.83, 2.24, 13.08], [7.92, 8.31, 9.16], [14.23, 3.12, 2.61]], "Te": [[9.33, 6.48, 3.62], [0.56, 13.29, 12.54], [7.67, 10.05, 12.77], [4.93, 5.24, 7.78], [8.8, 4.45, 6.96], [1.96, 13.65, 2.25], [4.23, 9.06, 10.86], [12.63, 12.85, 0.99], [12.32, 1.88, 13.31], [10.84, 4.91, 0.1], [6.43, 4.74, 0.39], [0.59, 9.82, 1.39], [6.37, 14.53, 4.01], [1.33, 4.65, 9.23], [5.26, 6.34, 3.93], [14.43, 5.68, 13.36], [12.99, 11.44, 9.93], [14.04, 0.44, 4.94], [4.86, 9.26, 7.0], [4.09, 12.6, 13.52], [11.71, 4.71, 10.26], [3.86, 4.69, 11.9], [9.0, 1.17, 10.46]]}}, "density": {"method": "The volume that VASP's r²SCAN+rVV10 gave after the learned potential's quench.", "known_error": "It was about 4% under the measured density in 32 chalcogenide glasses and films.", "g_per_cm3": 5.6}, "thermal_conductivity": {"method": "Calculated by the harmonic theory of Allen and Feldman, in r²SCAN+rVV10 without spin, by our plane-wave PAW DFT code. That relaxed the cell's atoms again at its volume, to 0.003 eV/Å, and found its force constants by perturbation theory, at 300 eV and Γ. They were interpolated to 4×4×4 wavevectors. The long-ranged forces of the Born charges are left out in this cell, where the filled and empty levels at that k-point, which may be a defect's, lie within 0.5 eV, and the levels there are smeared by 0.05 eV. A mode's diffusivity sums its couplings to the others by the heat flux, and we gave that sum's delta function a Gaussian's standard deviation of 0.32 meV, which is four spacings of the lower half of the modes. The modes have Bose–Einstein statistics, and the structure is frozen at every temperature. Anharmonicity, the long free paths of sound waves, any electrons' heat and a film's interfaces are left out.", "known_error": "It usually reads low, and it failed its check on changes. For about 35 chalcogenide glasses and films at room temperature, it gave a median of about 0.75 of the measured value, and 0.6 to 1.15 for eight in ten. Most bulk selenides read about 0.7, as did Ge₂Sb₂Te₅, the best-measured film, while one laboratory's films and two Te-rich glasses mostly read high. It followed the changes among bulk Ge–Ga–Se glasses, but among like tellurides it did worse than assuming none. Other temperatures are unchecked, and many such glasses soften or crystallise below 600 K.", "cautions": ["Some of these results are doubtful; see the notes after them."], "at_300_k_w_per_m_k": 0.177, "along_x_y_and_z_at_300_k_w_per_m_k": [0.163, 0.183, 0.186], "by_temperature_w_per_m_k": {"100 K": 0.165, "150 K": 0.172, "200 K": 0.175, "250 K": 0.177, "300 K": 0.177, "400 K": 0.178, "500 K": 0.179, "600 K": 0.179}, "notes_on_the_results": {"cautions": ["In this cell, some interpolated modes away from Γ are imaginary, and are left out."]}}, "notes_on_the_results": {"remarks": ["1 of the 6 melts showed Bragg peaks at first, and ended amorphous only when cooled again, faster."]}, "run_times": ["r²SCAN+rVV10 relaxation, perturbation theory and Allen–Feldman sums in our DFT code (100 atoms): 763 s on 16 vCPUs (AMD EPYC)."]}